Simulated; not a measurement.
{"formula": "WGe2", "space_group": "Pnma", "property": "dilute substitutional solute", "of": {"solute": "Zr"}, "method": {"name": "r²SCAN supercell, relaxed in a fixed cell and corrected for its strain", "program": "dft", "known_error": "In pure non-magnetic metals, plain r²SCAN missed 22 measured heats of solution by 0.13 eV on average and up to 0.5, 32 changes of volume by 0.6 Å³ and up to 3.8, with transition metals' the worst, and 18 bindings with a vacancy by 0.07 eV and up to 0.2, and all three heats at saturation were 0.3 to 0.7 eV too high; no compound was checked."}, "notes": ["One atom of Zr took the place of one of W or Ge in a supercell of 48 atoms that repeats every 9.4 Å, and the atoms were relaxed in the fixed cell. Each of three unlike sites was calculated.", "An element's sites are numbered in the order in which the structure lists them.", "The values leave out spin–orbit coupling."], "caution": "The crystal's structure or ground state is in some doubt; see the notes after the results.", "structure": {"cell": {"a": 6.377, "b": 3.466, "c": 8.539}, "sites": [["W", "4c", 0.2486, 0.25, 0.1706], ["Ge", "4c", 0.0645, 0.25, 0.8685], ["Ge", "4c", 0.1337, 0.25, 0.4598]], "relaxed_in": "r²SCAN", "starting_structure": "a calculated one from the Materials Project"}, "values": {"replaces": "W", "heat_of_solution_from_its_element_eV": -0.95, "chemical_potential_of_the_replaced_atom_for_that_heat_from_its_element_eV": 0.0, "heat_of_solution_at_saturation_eV": 0.93, "change_of_volume_Å3_per_solute_atom": 8.1}, "ground_state": {"method": "r²SCAN", "program": "dft", "energy_above_hull_meV_per_atom": 69, "magnetic_order": "none"}, "notes_on_the_results": {"notes": ["Its heat of solution on W is −0.95 eV, counted from ω-Zr (space group P6/mmm, lower in r²SCAN than its usual form), so dissolving it gives off heat. By these energies the host lies above a mixture of other phases, and so can't grow in equilibrium. The conditions that those would set stand in for its growth, with a chemical potential, counted from the element at 0 K, of 0.00 eV for W. The heat would be 1.03 eV on Ge1 and 1.63 eV on Ge2. At saturation the heat on W is 0.93 eV, with chemical potentials, counted from the elements at 0 K, of −1.88 eV for Zr and 0.00 eV for W, in equilibrium with elemental Ge, elemental W and solid ZrGe₂ from the Materials Project. The higher the heat at saturation, the less dissolves. The host lies 69 meV per atom above its competing phases of other formulas, and is taken as level with them for the chemical potentials, which is a convention: setting them by the host and some of those phases could move a heat by many times that much.", "With the Zr on W, relaxing moves the nearest atoms: 9 Ge by 0.04 Å outwards on average. The Zr ends 0.03 Å off the site, and as nearest neighbours has 9 Ge at 2.61 to 2.86 Å. By the cell's stress and the host's bulk modulus, each atom of Zr would swell the crystal by 8.1 Å³, or 51% of a mean atom's volume. For the fixed cell's strain, 0.03 eV has been taken off its energy there. The Zr has next to no moment.", "On Ge1 the Zr would change the volume by +9.3 Å³, and has 5 W at 2.72 to 2.88 Å and 5 Ge at 2.78 to 2.95 Å. On Ge2 it would change the volume by +11.9 Å³, and has 5 Ge at 2.66 to 2.80 Å and 4 W at 2.67 to 3.01 Å.", "No site between the atoms was calculated. Each cell was relaxed again after the Zr had been pushed 0.3 Å off its place, so that no symmetry could hold it. That gained no more than 0.02 eV. A lower form may still have been missed. Zero-point motion and the entropy of vibrations are left out.", "The remaining notes are on the crystal's structure and ground state.", "Learned potentials relaxed some other structures of this formula and put them higher, and DFT didn't calculate them, so one may still be lower."]}, "run_times": {"this_property": ["Choice of a supercell: 2 s on 16 vCPUs (AMD EPYC).", "r²SCAN single point (12 atoms, 864 k-points): 17 s on 16 vCPUs (AMD EPYC).", "r²SCAN single point, 8 runs: from 13 s (12 atoms, 864 k-points) to 2.6 min (48 atoms, 6×6×6 k-mesh) on 16 vCPUs (AMD EPYC), summing to 11 min.", "r²SCAN relaxation in a fixed cell, 9 runs (48 atoms, 3×3×3 k-mesh): from 36 s (5 steps) to 1.7 min (6 steps) on 16 vCPUs, summing to 8.7 min.", "Together these used 5.3 vCPU-hours.", "Its runs, timed or not, include those on the perfect crystal, but not any shared ones behind its elements' energies and its competing phases."]}}